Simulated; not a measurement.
{"material": "amorphous Sr₀.₆Ta₀.₄O₁.₆ on Si", "family": "amorphous insulators on silicon, germanium and other cubic channels", "design": {"channel": "Si", "host": "Sr", "guest": "Ta", "share": 0.4, "nitrogen": 0}, "what": "one periodic stack of amorphous Sr₀.₆Ta₀.₄O₁.₆ and Si(001), with two interfaces", "formula": "Sr24Ta16O80Si88", "method": "A stack is periodic, with two abrupt interfaces on Si(001), and has no native oxide, interlayer, hydrogen or fixed charge. The insulator has just enough extra anions to take the electrons of the faces' cut bonds. The insulator was melted and quenched between the faces by the learned potential PET-MAD, with every mass set to 25 u, under restraints that keep the channel whole, its back bonds free of anions, the anions apart and the film unpolarised. Then r²SCAN relaxed it for up to about eight steps at one k-point, with the channel's inner planes held, and lined up the two sides by the potentials at their atoms. The insulator's edges are medians over 6 cells of the glass alone, which PET-MAD quenched and r²SCAN relaxed. They are from PBE0 with 1/ε∞ of exact exchange, in one snapshot of PET-MAD's zero-point and 300 K vibrations. The channel's edges are HSE06's at r²SCAN's lattice, with the valence edge raised as spin–orbit coupling raises r²SCAN's. The code is our DFT code, but for the channel's lattice and spin–orbit shift and the glass's ε∞, which are VASP's.", "check_against_measurements": {"summary": "This method failed its check, against internal photoemission from one group on 12 channels and photoemission from seven groups on silicon. Between channels, a change in the insulator's conduction edge over the channel's valence edge was 0.68 eV off (root mean square), where 0.5 was allowed and predicting no change gives 0.70. A change of insulator was 0.69 eV off for electrons, against 0.64, and 0.87 for holes, against 0.92. Without silica, both were about twice as far off as predicting no change. Against internal photoemission, the conduction edges of insulators other than silica lay 0.5 eV too low on silicon, on average, and 0.5 eV too high on germanium. Barriers for holes were 0.7 eV too high on average, and Al₂O₃'s and HfO₂'s on silicon 0.9 to 2.3 eV too high. Nine of the alloy channels weren't compared, SiGe among them. The channel's gap, which the barrier for electrons subtracts, is unchecked, as are the density, the permittivity and the bonds.", "properties": {}}, "caveats": ["The potential feels no long-range field, and it sets where the ions near the interface end up, and so the interface's dipole. Melting eight pairs again in r²SCAN moved their mean barriers by up to 0.7 eV, and the standard errors leave that out.", "A stack has a gap if r²SCAN gives it over 0.3 eV at its one k-point. The others are averaged in, and the mean is unsound if they are the majority.", "By our own rule, a cell is partly crystallised if its cations' strongest Bragg peak is over half a perfect crystal's. Glassy ones have 0.15 to 0.4 of it, and some lie between.", "The hybrid's gaps of these glasses can miss those of real films by about 2 eV either way. Silica's is 9.9 eV against a measured 8.9 (Afanas'ev and Stesmans, 2000)."], "this_stack": {"electron_barrier_ev": 1.261, "hole_barrier_ev": 3.786, "r2scan_gap_at_one_k_point_ev": 1.105}, "mean_of_all_stacks": {"electron_barrier_ev": 1.195, "hole_barrier_ev": 3.852, "percent_with_a_gap": 100.0}, "partly_crystallised": false, "strongest_bragg_peak_of_the_cations": 0.241, "mean_atom_of_the_channel_faces": {"bonds_to_insulator_anions": 2.0, "bonds_to_insulator_cations": 0.0, "bonds_along_the_face": 0.0, "share_with_under_four_bonds": 0.0}, "largest_force_left_ev_angstrom": 0.099, "quench_ps": 13.8, "structure_from_learned_potential": {"lattice_angstrom": [[10.88, 0.0, 0.0], [0.0, 10.88, 0.0], [0.0, 0.0, 33.043]], "sites_fractional": [["Si", 0.0252, 0.0164, 0.413], ["Si", 0.2409, 0.2281, 0.4134], ["Si", 0.0248, 0.5133, 0.4117], ["Si", 0.2314, 0.7231, 0.4102], ["Si", 0.5238, 0.0257, 0.415], ["Si", 0.7283, 0.2355, 0.4109], ["Si", 0.5063, 0.5363, 0.4116], ["Si", 0.7306, 0.7274, 0.4155], ["Si", 0.1343, 0.3734, 0.3714], ["Si", 0.3801, 0.1225, 0.3711], ["Si", 0.1266, 0.8736, 0.3715], ["Si", 0.3724, 0.6297, 0.3666], ["Si", 0.6163, 0.3799, 0.3726], ["Si", 0.8754, 0.1232, 0.3725], ["Si", 0.629, 0.8774, 0.3741], ["Si", 0.8745, 0.6221, 0.3729], ["Si", 0.0003, 0.2515, 0.3307], ["Si", 0.2525, 0.9987, 0.33], ["Si", 0.9976, 0.7494, 0.3305], ["Si", 0.2509, 0.4977, 0.3282], ["Si", 0.4982, 0.2523, 0.3298], ["Si", 0.7517, 0.9987, 0.3305], ["Si", 0.5036, 0.7578, 0.3296], ["Si", 0.7491, 0.4991, 0.3306], ["Si", 0.125, 0.125, 0.2881], ["Si", 0.375, 0.375, 0.2881], ["Si", 0.125, 0.625, 0.2881], ["Si", 0.375, 0.875, 0.2881], ["Si", 0.625, 0.125, 0.2881], ["Si", 0.875, 0.375, 0.2881], ["Si", 0.625, 0.625, 0.2881], ["Si", 0.875, 0.875, 0.2881], ["Si", 0.0, 0.0, 0.2469], ["Si", 0.25, 0.25, 0.2469], ["Si", 0.0, 0.5, 0.2469], ["Si", 0.25, 0.75, 0.2469], ["Si", 0.5, 0.0, 0.2469], ["Si", 0.75, 0.25, 0.2469], ["Si", 0.5, 0.5, 0.2469], ["Si", 0.75, 0.75, 0.2469], ["Si", 0.125, 0.375, 0.2058], ["Si", 0.375, 0.125, 0.2058], ["Si", 0.125, 0.875, 0.2058], ["Si", 0.375, 0.625, 0.2058], ["Si", 0.625, 0.375, 0.2058], ["Si", 0.875, 0.125, 0.2058], ["Si", 0.625, 0.875, 0.2058], ["Si", 0.875, 0.625, 0.2058], ["Si", 0.0, 0.25, 0.1646], ["Si", 0.25, 0.0, 0.1646], ["Si", 0.0, 0.75, 0.1646], ["Si", 0.25, 0.5, 0.1646], ["Si", 0.5, 0.25, 0.1646], ["Si", 0.75, 0.0, 0.1646], ["Si", 0.5, 0.75, 0.1646], ["Si", 0.75, 0.5, 0.1646], ["Si", 0.125, 0.125, 0.1235], ["Si", 0.375, 0.375, 0.1235], ["Si", 0.125, 0.625, 0.1235], ["Si", 0.375, 0.875, 0.1235], ["Si", 0.625, 0.125, 0.1235], ["Si", 0.875, 0.375, 0.1235], ["Si", 0.625, 0.625, 0.1235], ["Si", 0.875, 0.875, 0.1235], ["Si", 0.9982, 0.0002, 0.0823], ["Si", 0.2506, 0.2475, 0.0834], ["Si", 0.9986, 0.5013, 0.0818], ["Si", 0.2461, 0.7522, 0.0813], ["Si", 0.5015, 0.9986, 0.0818], ["Si", 0.7523, 0.2466, 0.0807], ["Si", 0.4999, 0.4987, 0.0827], ["Si", 0.7514, 0.7504, 0.0814], ["Si", 0.1241, 0.3717, 0.043], ["Si", 0.3693, 0.1179, 0.042], ["Si", 0.1177, 0.8759, 0.0398], ["Si", 0.371, 0.6229, 0.042], ["Si", 0.6223, 0.3696, 0.0412], ["Si", 0.8764, 0.1198, 0.0382], ["Si", 0.6276, 0.8775, 0.0394], ["Si", 0.8781, 0.6262, 0.0391], ["Si", 0.0303, 0.2241, 0.0012], ["Si", 0.2304, 0.0106, 0.9986], ["Si", 0.98, 0.7724, 0.9954], ["Si", 0.2629, 0.478, 0.0022], ["Si", 0.4724, 0.263, 0.0026], ["Si", 0.769, 0.981, 0.9947], ["Si", 0.5173, 0.7267, 0.003], ["Si", 0.7313, 0.5123, 0.0019], ["O", 0.2085, 0.5172, 0.9588], ["Sr", 0.0811, 0.1486, 0.6195], ["O", 0.8902, 0.569, 0.5161], ["O", 0.3041, 0.752, 0.4524], ["O", 0.4289, 0.5162, 0.4541], ["O", 0.7167, 0.0859, 0.5722], ["O", 0.3202, 0.1579, 0.7934], ["O", 0.7207, 0.0311, 0.9518], ["O", 0.7032, 0.7864, 0.8062], ["O", 0.7009, 0.6079, 0.6961], ["O", 0.4457, 0.7049, 0.526], ["O", 0.475, 0.7626, 0.9578], ["Ta", 0.9097, 0.8789, 0.7873], ["Sr", 0.6619, 0.2918, 0.9139], ["Ta", 0.4351, 0.152, 0.8377], ["O", 0.8377, 0.828, 0.7386], ["O", 0.856, 0.2593, 0.8775], ["O", 0.7725, 0.4713, 0.9567], ["Sr", 0.618, 0.4553, 0.744], ["Sr", 0.6347, 0.6395, 0.9193], ["O", 0.2981, 0.7861, 0.7267], ["Sr", 0.9899, 0.5927, 0.7475], ["O", 0.3443, 0.7289, 0.6365], ["Ta", 0.2288, 0.7659, 0.6745], ["O", 0.4316, 0.5663, 0.7153], ["O", 0.4691, 0.7512, 0.7826], ["Sr", 0.7844, 0.1986, 0.8077], ["Ta", 0.0294, 0.4971, 0.6451], ["Sr", 0.4749, 0.329, 0.4931], ["O", 0.7822, 0.763, 0.459], ["Ta", 0.3299, 0.6181, 0.4966], ["O", 0.6206, 0.6253, 0.4258], ["Sr", 0.2657, 0.7254, 0.9287], ["O", 0.6773, 0.8044, 0.6398], ["O", 0.0121, 0.0445, 0.902], ["O", 0.612, 0.5978, 0.8434], ["O", 0.2024, 0.2318, 0.5556], ["O", 0.1374, 0.1269, 0.9855], ["O", 0.1697, 0.9223, 0.6676], ["Ta", 0.854, 0.9835, 0.5718], ["O", 0.5064, 0.2094, 0.9587], ["O", 0.3682, 0.1158, 0.887], ["O", 0.643, 0.2085, 0.6531], ["O", 0.0026, 0.9718, 0.4587], ["Sr", 0.9773, 0.7744, 0.4939], ["O", 0.9784, 0.4462, 0.4527], ["O", 0.8038, 0.5127, 0.7905], ["O", 0.9212, 0.3148, 0.5276], ["O", 0.1222, 0.625, 0.4258], ["O", 0.8967, 0.6094, 0.6319], ["Sr", 0.4007, 0.5442, 0.5986], ["Sr", 0.6837, 0.6731, 0.5216], ["O", 0.9948, 0.0447, 0.548], ["Sr", 0.2039, 0.3579, 0.8084], ["O", 0.4288, 0.5111, 0.7958], ["O", 0.1709, 0.5121, 0.6147], ["Sr", 0.8462, 0.9048, 0.8978], ["Sr", 0.4953, 0.9872, 0.9326], ["O", 0.986, 0.2828, 0.9568], ["O", 0.3229, 0.4732, 0.5268], ["O", 0.2684, 0.5259, 0.8715], ["Ta", 0.6803, 0.1651, 0.7066], ["Ta", 0.5384, 0.8086, 0.8364], ["O", 0.1794, 0.6716, 0.5172], ["Sr", 0.7064, 0.3148, 0.5901], ["O", 0.8515, 0.9927, 0.8244], ["Sr", 0.5697, 0.0048, 0.6259], ["O", 0.4756, 0.3158, 0.5736], ["Sr", 0.9541, 0.9469, 0.6915], ["Sr", 0.0684, 0.1721, 0.4947], ["O", 0.5994, 0.2351, 0.7497], ["Sr", 0.3164, 0.3198, 0.9181], ["Ta", 0.7269, 0.6439, 0.6426], ["O", 0.9404, 0.7248, 0.812], ["O", 0.0363, 0.7232, 0.9533], ["Ta", 0.9547, 0.2673, 0.7209], ["O", 0.0528, 0.9374, 0.7648], ["O", 0.8684, 0.8696, 0.9815], ["O", 0.9682, 0.3627, 0.6177], ["O", 0.3681, 0.3712, 0.9921], ["O", 0.9064, 0.9925, 0.6249], ["O", 0.0636, 0.1567, 0.6956], ["O", 0.1973, 0.5659, 0.7687], ["Sr", 0.2392, 0.0315, 0.7388], ["O", 0.479, 0.9674, 0.8295], ["O", 0.311, 0.1704, 0.6331], ["Ta", 0.8389, 0.4176, 0.4935], ["O", 0.6024, 0.1896, 0.8481], ["O", 0.7809, 0.2999, 0.4513], ["O", 0.841, 0.1146, 0.7299], ["O", 0.6218, 0.1381, 0.4262], ["O", 0.6261, 0.6215, 0.9945], ["O", 0.4672, 0.9816, 0.4565], ["Ta", 0.778, 0.6353, 0.828], ["Ta", 0.3533, 0.1955, 0.5807], ["O", 0.2871, 0.9403, 0.9608], ["O", 0.2824, 0.2605, 0.4587], ["O", 0.4208, 0.7104, 0.8662], ["O", 0.6335, 0.5488, 0.6074], ["O", 0.8394, 0.6258, 0.8811], ["O", 0.6078, 0.0088, 0.7013], ["O", 0.0917, 0.6595, 0.6799], ["O", 0.0303, 0.4211, 0.6979], ["O", 0.6771, 0.4346, 0.5141], ["O", 0.7953, 0.3307, 0.7081], ["Sr", 0.3578, 0.9132, 0.5086], ["O", 0.6315, 0.8419, 0.8843], ["Ta", 0.9976, 0.209, 0.9028], ["Ta", 0.4293, 0.5153, 0.8555], ["Sr", 0.6192, 0.8045, 0.7272], ["O", 0.8242, 0.8279, 0.5502], ["O", 0.3988, 0.3324, 0.8472], ["O", 0.1232, 0.294, 0.8786], ["Ta", 0.3548, 0.6305, 0.7587], ["Sr", 0.985, 0.519, 0.9294], ["O", 0.124, 0.1313, 0.4202], ["Sr", 0.0992, 0.4627, 0.546], ["O", 0.4161, 0.0448, 0.5636], ["O", 0.5074, 0.4634, 0.9043], ["O", 0.9958, 0.2937, 0.7739]]}, "structure_after_r2scan": {"lattice_angstrom": [[10.88, 0.0, 0.0], [0.0, 10.88, 0.0], [0.0, 0.0, 33.043]], "sites_fractional": [["Si", 0.0246, 0.0162, 0.412], ["Si", 0.2385, 0.2294, 0.4124], ["Si", 0.0259, 0.5159, 0.4102], ["Si", 0.2339, 0.7238, 0.4092], ["Si", 0.5224, 0.0292, 0.4144], ["Si", 0.729, 0.2356, 0.4096], ["Si", 0.5084, 0.5351, 0.4099], ["Si", 0.7316, 0.7268, 0.415], ["Si", 0.1335, 0.3743, 0.3709], ["Si", 0.379, 0.124, 0.3709], ["Si", 0.1281, 0.8745, 0.3712], ["Si", 0.3734, 0.6293, 0.3658], ["Si", 0.6176, 0.3795, 0.3718], ["Si", 0.8748, 0.1223, 0.372], ["Si", 0.6288, 0.8782, 0.3751], ["Si", 0.8748, 0.6233, 0.3723], ["Si", 0.0001, 0.251, 0.3304], ["Si", 0.2528, 0.9996, 0.3295], ["Si", 0.9988, 0.7499, 0.3302], ["Si", 0.2508, 0.4977, 0.3277], ["Si", 0.4983, 0.252, 0.3293], ["Si", 0.7506, 0.998, 0.3302], ["Si", 0.5048, 0.7587, 0.3295], ["Si", 0.7496, 0.4998, 0.3301], ["Si", 0.125, 0.125, 0.2881], ["Si", 0.375, 0.375, 0.2881], ["Si", 0.125, 0.625, 0.2881], ["Si", 0.375, 0.875, 0.2881], ["Si", 0.625, 0.125, 0.2881], ["Si", 0.875, 0.375, 0.2881], ["Si", 0.625, 0.625, 0.2881], ["Si", 0.875, 0.875, 0.2881], ["Si", 0.0, 0.0, 0.2469], ["Si", 0.25, 0.25, 0.2469], ["Si", 0.0, 0.5, 0.2469], ["Si", 0.25, 0.75, 0.2469], ["Si", 0.5, 0.0, 0.2469], ["Si", 0.75, 0.25, 0.2469], ["Si", 0.5, 0.5, 0.2469], ["Si", 0.75, 0.75, 0.2469], ["Si", 0.125, 0.375, 0.2058], ["Si", 0.375, 0.125, 0.2058], ["Si", 0.125, 0.875, 0.2058], ["Si", 0.375, 0.625, 0.2058], ["Si", 0.625, 0.375, 0.2058], ["Si", 0.875, 0.125, 0.2058], ["Si", 0.625, 0.875, 0.2058], ["Si", 0.875, 0.625, 0.2058], ["Si", 0.0, 0.25, 0.1646], ["Si", 0.25, 0.0, 0.1646], ["Si", 0.0, 0.75, 0.1646], ["Si", 0.25, 0.5, 0.1646], ["Si", 0.5, 0.25, 0.1646], ["Si", 0.75, 0.0, 0.1646], ["Si", 0.5, 0.75, 0.1646], ["Si", 0.75, 0.5, 0.1646], ["Si", 0.125, 0.125, 0.1235], ["Si", 0.375, 0.375, 0.1235], ["Si", 0.125, 0.625, 0.1235], ["Si", 0.375, 0.875, 0.1235], ["Si", 0.625, 0.125, 0.1235], ["Si", 0.875, 0.375, 0.1235], ["Si", 0.625, 0.625, 0.1235], ["Si", 0.875, 0.875, 0.1235], ["Si", 0.9984, 0.0004, 0.0822], ["Si", 0.2507, 0.2476, 0.0834], ["Si", 0.9989, 0.5013, 0.0818], ["Si", 0.2464, 0.7522, 0.0814], ["Si", 0.5014, 0.9992, 0.0818], ["Si", 0.7523, 0.2472, 0.081], ["Si", 0.4997, 0.4991, 0.0826], ["Si", 0.7515, 0.7507, 0.0813], ["Si", 0.1248, 0.3727, 0.0429], ["Si", 0.3704, 0.1192, 0.0418], ["Si", 0.1192, 0.8769, 0.0398], ["Si", 0.3713, 0.6242, 0.0418], ["Si", 0.623, 0.3702, 0.0411], ["Si", 0.8769, 0.1216, 0.0381], ["Si", 0.6277, 0.8789, 0.0392], ["Si", 0.879, 0.6266, 0.0389], ["Si", 0.032, 0.2248, 0.0012], ["Si", 0.2313, 0.0123, 0.9985], ["Si", 0.9807, 0.7744, 0.9958], ["Si", 0.2643, 0.4784, 0.0021], ["Si", 0.4733, 0.2648, 0.0026], ["Si", 0.7706, 0.9824, 0.9949], ["Si", 0.5184, 0.7276, 0.0028], ["Si", 0.7312, 0.5136, 0.0021], ["O", 0.2094, 0.5173, 0.9584], ["Sr", 0.0856, 0.1483, 0.6186], ["O", 0.8936, 0.5652, 0.5161], ["O", 0.3083, 0.7503, 0.4517], ["O", 0.4309, 0.5125, 0.4526], ["O", 0.725, 0.0881, 0.5691], ["O", 0.3222, 0.1602, 0.7932], ["O", 0.7235, 0.0333, 0.9514], ["O", 0.7103, 0.7891, 0.8062], ["O", 0.6993, 0.6083, 0.6902], ["O", 0.4475, 0.6994, 0.526], ["O", 0.477, 0.7638, 0.9572], ["Ta", 0.9057, 0.8793, 0.7859], ["Sr", 0.6677, 0.2923, 0.9152], ["Ta", 0.4407, 0.1566, 0.8367], ["O", 0.8337, 0.8302, 0.7368], ["O", 0.8612, 0.2611, 0.8772], ["O", 0.7719, 0.473, 0.9564], ["Sr", 0.6223, 0.4613, 0.7417], ["Sr", 0.6377, 0.6414, 0.919], ["O", 0.3027, 0.7921, 0.7249], ["Sr", 0.9968, 0.5951, 0.7468], ["O", 0.3466, 0.7348, 0.6344], ["Ta", 0.2321, 0.7706, 0.6729], ["O", 0.4355, 0.5728, 0.7136], ["O", 0.4772, 0.7554, 0.7806], ["Sr", 0.7916, 0.2048, 0.8076], ["Ta", 0.0342, 0.4998, 0.6435], ["Sr", 0.4775, 0.3223, 0.4899], ["O", 0.7826, 0.7592, 0.4592], ["Ta", 0.3332, 0.6146, 0.4951], ["O", 0.6211, 0.6247, 0.425], ["Sr", 0.2666, 0.7269, 0.9297], ["O", 0.6865, 0.8154, 0.6392], ["O", 0.0157, 0.0464, 0.9005], ["O", 0.6166, 0.6008, 0.8425], ["O", 0.205, 0.2325, 0.5556], ["O", 0.1382, 0.1282, 0.9845], ["O", 0.1701, 0.9258, 0.6658], ["Ta", 0.8586, 0.9816, 0.5712], ["O", 0.5082, 0.2116, 0.9583], ["O", 0.3763, 0.1207, 0.8861], ["O", 0.6534, 0.2146, 0.6508], ["O", 0.0024, 0.9699, 0.4577], ["Sr", 0.98, 0.7705, 0.4923], ["O", 0.9795, 0.45, 0.4516], ["O", 0.8077, 0.5136, 0.7893], ["O", 0.926, 0.3115, 0.5266], ["O", 0.1235, 0.6269, 0.425], ["O", 0.9032, 0.6134, 0.6294], ["Sr", 0.4059, 0.5501, 0.595], ["Sr", 0.687, 0.6665, 0.5214], ["O", 0.0031, 0.0373, 0.5484], ["Sr", 0.2076, 0.3622, 0.8085], ["O", 0.4341, 0.516, 0.7941], ["O", 0.1754, 0.5125, 0.613], ["Sr", 0.8477, 0.9095, 0.8984], ["Sr", 0.4966, 0.9896, 0.9338], ["O", 0.9861, 0.284, 0.9567], ["O", 0.3271, 0.469, 0.5251], ["O", 0.2734, 0.5287, 0.8703], ["Ta", 0.6859, 0.1715, 0.7047], ["Ta", 0.544, 0.8131, 0.8353], ["O", 0.182, 0.6657, 0.5159], ["Sr", 0.716, 0.3175, 0.5864], ["O", 0.8543, 0.9972, 0.8227], ["Sr", 0.578, 0.0136, 0.6237], ["O", 0.4804, 0.3179, 0.5733], ["Sr", 0.9549, 0.9476, 0.6906], ["Sr", 0.0726, 0.1656, 0.4943], ["O", 0.6006, 0.2425, 0.7467], ["Sr", 0.3214, 0.3242, 0.9174], ["Ta", 0.7332, 0.6534, 0.6382], ["O", 0.9435, 0.7256, 0.8101], ["O", 0.0377, 0.7261, 0.9534], ["Ta", 0.9605, 0.2714, 0.7197], ["O", 0.0507, 0.9325, 0.7628], ["O", 0.8691, 0.8709, 0.9811], ["O", 0.9706, 0.3646, 0.6169], ["O", 0.3695, 0.3725, 0.991], ["O", 0.9045, 0.9989, 0.6248], ["O", 0.0674, 0.1582, 0.6949], ["O", 0.2029, 0.5725, 0.768], ["Sr", 0.237, 0.0344, 0.7394], ["O", 0.4849, 0.9714, 0.8275], ["O", 0.3154, 0.1753, 0.6327], ["Ta", 0.8436, 0.4144, 0.4923], ["O", 0.6081, 0.1946, 0.8467], ["O", 0.7857, 0.2989, 0.4498], ["O", 0.845, 0.1194, 0.7286], ["O", 0.6203, 0.1421, 0.4261], ["O", 0.6269, 0.6227, 0.9936], ["O", 0.4642, 0.9906, 0.4567], ["Ta", 0.7834, 0.6355, 0.8275], ["Ta", 0.3569, 0.1992, 0.5802], ["O", 0.2881, 0.9436, 0.9601], ["O", 0.2803, 0.2613, 0.458], ["O", 0.4249, 0.7139, 0.8638], ["O", 0.639, 0.5659, 0.6012], ["O", 0.8444, 0.6249, 0.8803], ["O", 0.6136, 0.0153, 0.6991], ["O", 0.0964, 0.6629, 0.6787], ["O", 0.037, 0.424, 0.6965], ["O", 0.6816, 0.429, 0.5133], ["O", 0.8015, 0.3359, 0.7069], ["Sr", 0.3648, 0.9099, 0.5088], ["O", 0.6345, 0.8452, 0.8835], ["Ta", 0.0024, 0.2106, 0.9028], ["Ta", 0.4341, 0.5196, 0.8543], ["Sr", 0.6183, 0.8071, 0.7218], ["O", 0.8256, 0.8237, 0.552], ["O", 0.4043, 0.3365, 0.8451], ["O", 0.1276, 0.295, 0.8779], ["Ta", 0.3606, 0.6364, 0.7575], ["Sr", 0.985, 0.5211, 0.932], ["O", 0.122, 0.1323, 0.4197], ["Sr", 0.1032, 0.4606, 0.544], ["O", 0.4199, 0.0484, 0.5634], ["O", 0.5115, 0.4657, 0.9028], ["O", 0.0023, 0.2987, 0.7725]]}, "definitions": "The barrier for holes is the channel's valence edge less the insulator's, and that for electrons is the insulator's conduction edge less the channel's. By our own rule, the glass's valence edge passes over one filled level for every 20 anions, which in oxides usually puts it 0.2 to 0.7 eV under the highest, and with nitrogen can put it further. Its conduction edge passes over up to as many empty levels that are spread over fewer than ten atoms.", "run_times": ["r²SCAN and HSE06 on the channel's crystal in our DFT code (8 atoms): 26 s on 16 vCPUs (Intel Xeon).", "melt, quench and vibrations of the glass with PET-MAD, 6 runs (104 atoms): 2,223 to 2,954 s each on 4 vCPUs (AMD EPYC).", "r²SCAN relaxation of the glass in our DFT code, 6 runs (104 atoms): 167 to 684 s each on 16 vCPUs (AMD EPYC).", "levels of the glass in our DFT code, once with HSE06 and twice with dielectric-dependent PBE0, 6 runs (104 atoms): 292 to 450 s each on 16 vCPUs (AMD EPYC).", "melt and quench of the insulator on the channel with PET-MAD, 10 runs (208 atoms): 843 to 2,215 s each on 16 vCPUs (AMD EPYC, Intel Xeon).", "r²SCAN relaxation of the stack in our DFT code, 10 runs (208 atoms): 135 to 441 s each on 16 vCPUs (AMD EPYC, Intel Xeon)."]}